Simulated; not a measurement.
{"formula": "PbCd(SeO4)2", "space_group": "R-3", "property": "spin–orbit splittings at the band edges", "method": {"name": "r²SCAN with spin–orbit coupling", "program": "dft", "known_error": "In our tests on 11 semiconductors with no atom heavier than tellurium, r²SCAN's split-off energies were typically 5% under the measured ones (in Carrier and Wei, arXiv:cond-mat/0403409), while its gaps are usually too narrow, and its spin splittings have had only one test against measurement (Sakano et al., arXiv:1205.3005)."}, "notes": ["The bands, and so the gap, were made self-consistent with spin–orbit coupling, with no atom moved.", "The crystal has an inversion, which with time reversal keeps every level twofold, so no band's spins are split.", "Coordinates of k are in the reciprocal axes of the conventional cell.", "The remaining notes are on the crystal's structure and ground state.", "The gap in r²SCAN is typically 20 to 30% too narrow, by our tests.", "With spin–orbit coupling a gap in r²SCAN is usually too narrow, so it needn't be nearer the real one than the gap without."], "values": {"r²SCAN_gap_without_the_coupling_eV": 3.93, "r²SCAN_gap_with_the_coupling_eV": 3.73, "valence_top_at": "zone-boundary point k = (0, 0.5, 1)", "conduction_bottom_at": "zone-boundary point k = (0, 0, 1.5)", "valence_spin_splitting_meV": 0, "valence_spin_splitting_coefficient_α_eV_Å": 0, "conduction_spin_splitting_meV": 0, "conduction_spin_splitting_coefficient_α_eV_Å": 0}, "structure": {"cell": {"a": 5.106, "c": 22.024}, "sites": [["Pb", "3a", 0, 0, 0], ["Cd", "3b", 0, 0, 0.5], ["Se", "6c", 0, 0, 0.2513], ["O", "6c", 0, 0, 0.3261], ["O", "18f", 0.014, 0.3704, 0.4378]], "relaxed_in": "r²SCAN", "starting_structure": "a calculated one from the Alexandria database"}, "ground_state": {"method": "r²SCAN", "program": "dft", "energy_above_hull_meV_per_atom": 38, "magnetic_order": "none"}, "notes_on_the_results": {"notes": ["Without the coupling, neither edge is a threefold level that lies clear of the other bands, so no split-off energy is given."]}, "run_times": {"this_property": ["r²SCAN+SOC single point with band energies (12 atoms, 64 k-points, with a search for the band edges over many further k-points): 7 s on 16 vCPUs (Intel Xeon)."]}}